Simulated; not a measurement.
{"formula": "Sr2Cu2ZnO2S2", "space_group": "I4/mmm", "property": "phonon spectrum", "method": {"name": "harmonic phonons by finite displacements in r²SCAN", "program": "The DFT code for the forces and phonopy 4.13 for the interpolation, with our own scripts for the force constants and sums", "known_error": "In our tests of r²SCAN on insulators without moments, the highest optical frequency at Γ, without any longitudinal shift, was typically 1.3% from the measured one (91 crystals) and the entropy at 298 K 1.2% (62), with nine in ten within about 6 and 4%, but one soft polar mode was 30% too low."}, "notes": ["The force constants are from frozen waves at 10 distinct wavevectors, on a superlattice that is at least 11 Å across.", "The LO–TO splitting is from Born charges and ε∞ found by perturbation theory with r²SCAN.", "The optical frequencies at Γ are without the shift of the longitudinal modes.", "The sums over the modes are given whether or not the crystal survives to each temperature, and leave out anharmonicity and thermal expansion.", "An instability between the calculated wavevectors could be missed, as could a weak one to a uniform strain.", "The Debye temperature is that of a Debye spectrum with the same mean frequency, and can lie far from the usual one, which rests on the sound waves.", "The dispersion's lines are in the reciprocal axes of the conventional cell, and run from Γ up to the wave that doubles the primitive cell. At ζ = 0 the longitudinal modes have their shift for that direction.", "Wavevectors q are in the reciprocal axes of the conventional cell.", "The remaining notes are on the crystal's structure and ground state.", "r²SCAN puts Cu's and Ag's filled d levels too high, so such a compound's gap is typically 0.6 to 1.1 eV too narrow, and can close."], "structure": {"cell": {"a": 3.99, "c": 17.769}, "sites": [["Sr", "4e", 0, 0, 0.4081], ["Cu", "4d", 0, 0.5, 0.25], ["Zn", "2a", 0, 0, 0], ["O", "4c", 0, 0.5, 0], ["S", "4e", 0, 0, 0.1737]], "relaxed_in": "r²SCAN", "starting_structure": "a calculated one from the Materials Project"}, "values": {"has_imaginary_modes": false, "highest_frequency_cm-1": 633, "optical_frequencies_at_gamma_cm-1": [60, 60, 67, 67, 76, 94, 108, 108, 130, 149, 158, 158, 171, 171, 173, 196, 229, 229, 277, 301, 301, 352, 548, 548], "highest_longitudinal_frequency_at_gamma_cm-1": 566, "frequencies_at_zone_boundary_cm-1": {"q = (0, 0, 1)": [45, 45, 48, 48, 66, 66, 68, 79, 93, 106, 106, 122, 160, 160, 171, 171, 174, 181, 229, 229, 231, 275, 301, 301, 427, 549, 549], "q = (1/2, 0, 1/2)": [53, 57, 57, 72, 77, 86, 90, 107, 110, 114, 159, 166, 167, 168, 188, 194, 196, 197, 252, 257, 262, 277, 292, 341, 402, 540, 554], "q = (1/2, 1/2, 0)": [75, 75, 75, 78, 82, 82, 111, 120, 133, 133, 137, 137, 156, 166, 192, 215, 231, 232, 233, 236, 250, 271, 274, 276, 276, 463, 633]}, "dispersion_cm-1": {"(ζ, 0, 0)": {"ζ = 0": [0, 0, 0, 60, 60, 67, 67, 76, 94, 108, 108, 130, 149, 158, 167, 171, 173, 196, 202, 229, 229, 277, 301, 352, 371, 548, 566], "ζ = 1/2": [53, 57, 57, 72, 77, 86, 90, 107, 110, 114, 159, 166, 167, 168, 183, 196, 197, 201, 245, 260, 264, 276, 293, 341, 402, 540, 554], "ζ = 1": [45, 45, 48, 48, 66, 66, 68, 79, 93, 106, 106, 122, 160, 160, 171, 171, 174, 181, 229, 229, 231, 275, 301, 301, 427, 549, 549]}, "(ζ, ζ, 0)": {"ζ = 0": [0, 0, 0, 60, 60, 67, 67, 76, 94, 108, 108, 130, 149, 158, 167, 171, 173, 196, 202, 229, 229, 277, 301, 352, 371, 548, 566], "ζ = 1/4": [54, 64, 70, 72, 75, 75, 85, 93, 118, 124, 141, 144, 163, 180, 202, 207, 212, 217, 234, 238, 256, 266, 270, 307, 428, 443, 613], "ζ = 1/2": [75, 75, 75, 78, 82, 82, 111, 120, 133, 133, 137, 137, 156, 166, 192, 215, 231, 232, 233, 236, 250, 271, 274, 276, 276, 463, 633]}, "(0, 0, ζ)": {"ζ = 0": [0, 0, 0, 60, 60, 67, 67, 92, 94, 108, 108, 131, 158, 158, 171, 171, 173, 196, 216, 229, 229, 277, 301, 301, 426, 548, 548], "ζ = 1/2": [26, 26, 41, 58, 58, 67, 67, 89, 94, 107, 107, 127, 159, 159, 171, 171, 173, 187, 225, 229, 229, 276, 301, 301, 427, 549, 549], "ζ = 1": [45, 45, 48, 48, 66, 66, 68, 79, 93, 106, 106, 122, 160, 160, 171, 171, 174, 181, 229, 229, 231, 275, 301, 301, 427, 549, 549]}}, "density_of_states": {"bin_width_cm-1": 40, "percent_of_modes": [1, 19, 15, 9, 13, 13, 13, 4, 2, 1, 2, 1, 1, 1, 2, 2]}, "mean_frequency_cm-1": 197, "mean_frequency_by_element_cm-1": {"Sr": 135, "Cu": 84, "Zn": 184, "O": 360, "S": 217}, "debye_temperature_of_the_mean_frequency_K": 379, "widest_gap_cm-1": 0, "zero_point_energy_meV_per_atom": 36.7, "vibrational_free_energy_meV_per_atom": {"50 K": 36, "100 K": 32, "200 K": 13, "298 K": -15, "600 K": -146, "1000 K": -377}, "vibrational_entropy_J_per_K_mol_atoms": {"50 K": 3.9, "100 K": 11.5, "200 K": 23.8, "298 K": 32.5, "600 K": 49.0, "1000 K": 61.6}, "isochoric_heat_capacity_J_per_K_mol_atoms": {"50 K": 7.3, "100 K": 14.6, "200 K": 20.6, "298 K": 22.7, "600 K": 24.3, "1000 K": 24.7}, "isochoric_specific_heat_at_298_K_J_per_g_K": 0.44, "mean_on_site_force_constant_N_per_m": {"Sr": 106, "Cu": 32, "Zn": 170, "O": 142, "S": 95}, "rms_displacement_along_one_axis_at_298_K_Å": {"Sr": 0.086, "Cu": 0.146, "Zn": 0.102, "O": 0.091, "S": 0.095}, "rms_displacement_along_one_axis_at_0_K_Å": {"Sr": 0.04, "Cu": 0.059, "Zn": 0.045, "O": 0.06, "S": 0.053}, "rms_displacement_by_axis_at_298_K_Å": {"Sr": {"c": 0.085, "perpendicular to c": 0.086}, "Cu": {"c": 0.128, "perpendicular to c": 0.154}, "Zn": {"c": 0.149, "perpendicular to c": 0.066}, "O": {"c": 0.112, "perpendicular to c": 0.079}, "S": {"c": 0.102, "perpendicular to c": 0.092}}}, "ground_state": {"method": "r²SCAN", "program": "dft", "energy_above_hull_meV_per_atom": 76, "magnetic_order": "none"}, "notes_on_the_results": {"notes": ["The zone's boundary is listed only where a wave doubles the cell. The softest mode there has 46% of its kinetic energy on Sr, 19% on Cu and 18% on Zn, and moves the atoms mostly perpendicular to c.", "The spectrum has no gap wider than 6 cm⁻¹."]}, "run_times": {"this_property": ["r²SCAN single point (9 atoms, 256 k-points): 13 s on 4 vCPUs (AMD EPYC).", "r²SCAN single point, 58 runs: from 10 s (9 atoms, 256 k-points) to 1.8 min (36 atoms, 64 k-points) on 16 vCPUs, summing to 37 min.", "r²SCAN DFPT permittivity and Born charges with their ground state (9 atoms, 100 k-points, further k-points of its own for the field's response): 36 s on 4 vCPUs (AMD EPYC).", "phonopy, phonon spectrum and thermal properties from given force constants (9 atoms): 4 s on 4 vCPUs (AMD EPYC).", "phonopy, phonon density of states from given force constants (9 atoms): 3 s on 4 vCPUs (AMD EPYC).", "phonopy, phonon dispersion from given force constants (9 atoms): 2 s on 4 vCPUs (AMD EPYC).", "Together these used 9.9 vCPU-hours."]}}